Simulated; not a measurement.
{"formula": "BaGeSiS4", "space_group": "P2_1/m", "property": "point defect", "of": {"defect": "La on Ba's site"}, "method": {"name": "HSE06 supercell at one k-point, with the atoms held where r²SCAN+rVV10 left them after a search in PBEsol, and corrected for its size", "program": "VASP 6.6.1, with our DFT code for the band gap and the permittivities, and pydefect 0.10.1 for the correction", "known_error": "Twenty donors' levels were 0.13 eV from measured ones on average, but the eight deeper than 0.1 eV were 0.3 off and the worst 1.2."}, "notes": ["Charges from +1 to −1 were calculated, in a supercell of 56 atoms whose images lie 11.0 Å apart. There, at one k-point, VASP relaxed eight defect structures with PBEsol, and then, with r²SCAN+rVV10, the best at each charge that the defect held. A relaxation stops, often at its first step in the second functional, once it is predicted to gain under 4 meV more in the first or 8 meV in the second, and that gain is counted. One that runs out of steps may have up to 50 meV left. The size correction (after Kumagai and Oba) uses a static permittivity of 7.6 to 13.4 by axis.", "Where La has a partly filled d or f shell, its levels are less sure, since its structures and spins are r²SCAN's, and a hybrid too can misplace such a shell.", "Only the nearest neighbours are listed, so longer bonds may be left out.", "The remaining notes are on the crystal's structure and ground state.", "The gap in r²SCAN+rVV10 is typically 20 to 30% too narrow, by our tests."], "caution": "Some of these results are doubtful; see the notes after them.", "values": {"host_band_gap_eV": 3.4, "stable_charges": null, "transition_levels": [{"charges": "+1/0", "above_valence_band_eV": null, "below_conduction_band_eV": null}]}, "structure": {"cell": {"a": 7.4, "b": 6.544, "c": 7.726, "beta": 108.05}, "sites": [["Ba", "2e", 0.0119, 0.25, 0.2468], ["Ge", "2e", 0.4877, 0.25, 0.2361], ["Si", "2e", 0.3089, 0.25, 0.7722], ["S", "2e", 0.0718, 0.25, 0.8645], ["S", "2e", 0.585, 0.25, 0.9694], ["S", "4f", 0.2857, 0.5049, 0.5933]], "relaxed_in": "r²SCAN+rVV10", "starting_structure": "a calculated one from the Alexandria database"}, "ground_state": {"method": "r²SCAN+rVV10", "program": "our DFT code", "energy_above_hull_meV_per_atom": 30, "magnetic_order": "none"}, "notes_on_the_results": {"notes": ["VASP then ran HSE06 on two of the defect's structures and on the perfect cell, with the atoms held. Those are the states that were stable in r²SCAN or might become so, and the hybrid hasn't tested any other charge. The valence-band top is the perfect cell's highest level, moved by r²SCAN's step from its k-point to the true top, and the gap of 3.4 eV is HSE06's by our DFT code.", "The study in r²SCAN has these doubts. At a charge of 0 the electron settles on La, whose empty 4f levels r²SCAN puts too low, so that charge's energy and levels aren't settled. The hybrid ran only on its structures, so a level beside a charge of 0 isn't settled here either.", "As the Fermi level rises through the gap, the defect's charge seems to go from +1 to 0. (+1/0) isn't settled, and came out 2.91 eV above the valence-band top and 0.49 eV below the conduction-band bottom. No negative state was found to be stable in the gap (but no starting structure put a second electron into the first one's distortion).", "Counting from the valence-band top, the study from r²SCAN+rVV10's energies, in the same gap, has (+1/0) at 2.63 eV. Not all of that study's levels are settled.", "At a charge of +1, it has 8 S at 2.97 to 3.22 Å and 1 Ge at 3.49 Å, where Ba had 8 S at 3.12 to 3.39 Å and 1 Ge at 3.55 Å. At a charge of 0, with one unpaired electron and 67% of the atoms' spin on one La and two Ge, it has 8 S at 3.07 to 3.28 Å and 1 Ge at 3.54 Å, where Ba had 8 S at 3.12 to 3.39 Å and 1 Ge at 3.55 Å.", "The study in r²SCAN traps an electron 0.77 eV from the conduction-band bottom, at a charge of 0. Methods can differ by half an eV or more on such a carrier, even on one structure.", "HSE06 often makes so wide a gap too narrow, by a few tenths of an eV or, in the widest, by over 2 eV, so levels may lie further from one edge or both than is given, and one just inside the true gap may be missed."]}, "run_times": {"this_property": ["Our DFT code, r²SCAN single point (14 atoms, 24 k-points): 8 s on 4 vCPUs (Intel Xeon).", "Our DFT code, r²SCAN single point (14 atoms, 120 k-points): 7 s on 16 vCPUs (Intel Xeon).", "Our DFT code, r²SCAN single point with band energies, 2 runs (14 atoms, 24 k-points): 7 s (bands at 40 k-points) and 20 s (bands at 85 k-points) on 16 vCPUs (Intel Xeon).", "Our DFT code, r²SCAN single point with band energies, 3 runs (14 atoms): from 15 s (24 k-points, bands at 20 k-points) to 22 s (24 k-points, bands at 36 k-points) on 4 vCPUs (Intel Xeon), summing to 54 s.", "Our DFT code, HSE06 single point with band energies (14 atoms, 24 k-points, bands at 4 k-points): 6.1 min on 16 vCPUs (Intel Xeon).", "Our DFT code, r²SCAN DFPT Γ-point phonons, permittivity and Born charges with their ground state (14 atoms, 40 k-points, 144-point k-mesh for the field's response in a reduced basis): 6.1 min on 16 vCPUs (Intel Xeon).", "pydefect, finite-size charge corrections, 15 runs: 2 to 4 s each on 4 vCPUs (Intel Xeon), summing to 39 s.", "Its runs, timed or not, include those on the perfect crystal, and the semilocal search for the defect's structures."]}}